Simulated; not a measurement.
{"property": "hyperfine couplings of a paramagnetic defect, as ESR and ENDOR would see them", "host": "β-Si₃N₄", "formula": "Si3N4", "defect": "a vacancy of N next to an interstitial H", "symbol": "v_N–H_i", "charge": -3, "spin_S": "1/2", "lies_on": "site 2 of N's 2 kinds (3 Si at a mean 1.74 Å in the crystal)", "method": "Every coupling is calculated by DFT, and not measured, in the plane-wave PAW program VASP 6.6.1 (a patched build), with the tensors as in Szász, Hornos, Marsman and Gali (Phys. Rev. B 88, 075202). Each is under its method's name: the screened hybrid HSE06; DD-PBE0, an unscreened hybrid with a share of 1/ε∞ = 0.248 of exact exchange (with ε∞ from r²SCAN in our DFT code); the meta-GGA r²SCAN; or the GGA PBEsol. With less exact exchange a trapped carrier tends to spread further. The cell has 168 sites, on r²SCAN's lattice from our DFT code, with the Γ point alone, a cutoff of 400 eV and the PAW files H, N and Si_GW. The starting structure and the spin came from an earlier search over sites, shapes and spins, in r²SCAN and HSE06 in our DFT code. HSE06 relaxed it at that spin, aiming at forces under 0.05 eV/Å. Each method was then made self-consistent at that one structure and spin, from HSE06's orbitals. The contact term includes VASP's perturbative term for the core's polarisation at N, which VASP finds with a GGA's potential in every method. It leaves out the frozen core's polarisation at Si. The calculation is scalar-relativistic, with no spin–orbit coupling, and so has no g shift and no orbital term. It has no vibrations either. Nuclear spins, moments and abundances are from EasySpin's table, after Stone (IAEA INDC(NDS)-0658 and 0650).", "lab_check": "For nuclei other than transition-metal guests' own, the method passed its check against 73 measured couplings of 45 centres: HSE06's median error in a coupling's size was 7%, with 65 within 30%. DD-PBE0's was 7%, r²SCAN's 10% and PBEsol's 19%. HSE06's median error in 16 measured quadrupole couplings' sizes was 8%, and 58 of 71 centres had the point group of their source's model. Signs weren't checked, and many of the measured values were read from abstracts or from others' tables. Another 8 measured centres have no finished calculation.", "known_error": "In tests in HSE06 on a few centres, the largest coupling of the atom with the most spin changed by up to 7% in a cell twice as large (5 centres, in SiC, AlN, Si₃N₄ and HfO₂), by up to 3% with a higher cutoff and finer grids (9 centres), and by under 1% when relaxed further (10). In the first two of those tests, weaker couplings changed by up to 11% and 6%. All of those were at the Γ point. For five more centres in smaller cells of InGaZnO₄, In₂O₃ and ZnO, three of them at a mean-value point, the higher cutoff and finer grids changed none by over 4%. In narrower gaps the spin reaches further, and the errors are larger: for Se⁺ in Si, in PBEsol, 512 sites on a mesh changed the nearest Si's coupling by about 20%, and a weaker one by over a factor of two. Each PAW file was tested on a few small radicals or free ions, against all-electron X2C in PySCF in the same functional, with the coupling's operator by our own code. Each isotope below has VASP's error in a for the worst test with s-like spin, and for the worst with pure p or d spin, whose a comes from polarisation alone, where there was such a test. Those errors are percentages of the all-electron HSE06 value, and a positive one lies on the side away from zero. With p or d spin, much of r²SCAN's and PBEsol's difference from HSE06 in a is this error in the core's treatment, so b and the atoms' spins compare the functionals more fairly. The field gradients weren't tested in that way. Quadrupole couplings of B, Zn, Ga, Ge and In may be somewhat off. Searching 61 defects again, with three times the random moves, found a lower state at 7 of their 183 stable charges (4%).", "definitions": "Couplings are for H = S·A·I, with the state's whole spin S, and include the sign of the isotope's magnetic moment. The isotropic part a is the contact term. The axial part b is half of the dipolar principal value of largest size, so an axial tensor has a + 2b along its axis and a − b across it. At g = 2, 28.0 MHz splits a line by 1 mT. Vzz is the electric field gradient's principal value of largest size, and η is |Vxx − Vyy|/|Vzz|. In the methods other than HSE06, b and Vzz are from the principal values whose axes lie nearest to HSE06's. An atom's spin is the net spin, in electrons, of all the space that is nearer to it than to any other atom, so a vacancy's is shared among its neighbours. The parts by angular momentum are those within its PAW sphere, which misses much of a diffuse orbital and can take in some of a neighbour's. Places are in Å from the defect's middle. They and the axes are in the Cartesian frame of the primitive cell below. A small v is a vacancy.", "structure_in_HSE06": {"in_words": "One H lies between the sites, with 1 Si at 1.57 Å. A 3-fold site of N is empty, 1.64 Å from the H. Of the host's other atoms, these have drawn together: Si–Si from 3.05 to 2.38 Å and Si–Si from 3.05 to 2.38 Å.", "atoms_as_element_x_y_z_spin": ["H 0.54 0.62 0.00 0.02", "Si 0.62 -0.95 0.00 0.20", "Si -1.22 -0.25 -1.34 0.19", "Si -1.22 -0.25 1.34 0.19"]}, "spin_on_all_atoms_by_element": {"HSE06": {"H": 0.01, "N": 0.3, "Si": 0.68}, "DD-PBE0": {"H": 0.01, "N": 0.3, "Si": 0.68}, "r²SCAN": {"H": 0.01, "N": 0.3, "Si": 0.69}, "PBEsol": {"H": 0.02, "N": 0.31, "Si": 0.67}}, "isotopes": {"¹H": {"I": "1/2", "γ/2π_MHz/T": 42.577, "natural_abundance_percent": 99.9885, "tests_on_radicals": {"with s-like spin": {"all_electron_a_in_HSE06_MHz": 1440, "VASP's_error_percent": {"HSE06": 0, "r²SCAN": 1, "PBEsol": 0}}}}, "²⁹Si": {"I": "1/2", "γ/2π_MHz/T": -8.465, "natural_abundance_percent": 4.6832, "tests_on_radicals": {"with s-like spin": {"all_electron_a_in_HSE06_MHz": -416, "VASP's_error_percent": {"HSE06": 1, "r²SCAN": -5, "PBEsol": 2}}, "with pure p spin": {"all_electron_a_in_HSE06_MHz": -145, "VASP's_error_percent": {"HSE06": 3, "r²SCAN": -15, "PBEsol": 8}}, "VASP's_error_in_b_in_HSE06_percent": -1}}, "¹⁴N": {"I": "1", "γ/2π_MHz/T": 3.078, "Q_barn": 0.02044, "natural_abundance_percent": 99.632, "tests_on_radicals": {"with s-like spin": {"all_electron_a_in_HSE06_MHz": 127, "VASP's_error_percent": {"HSE06": 2, "r²SCAN": 13, "PBEsol": 5}}, "with pure p spin": {"all_electron_a_in_HSE06_MHz": 26.2, "VASP's_error_percent": {"HSE06": 6, "r²SCAN": 67, "PBEsol": 22}}, "VASP's_error_in_b_in_HSE06_percent": 3}}}, "about_the_shells": "No symmetry was imposed on the runs. The approximate point group has those of the crystal's operations that keep the nearby atoms within 0.07 Å (0.2 Å in a flexible network, if its bonds match), and the main spins and their couplings within 15%, in HSE06 or on a mesh if one was run. Spins and tensors are averaged over it, since the supercell and its k-point often have less symmetry than the defect. Where they split like nuclei by more than that, the group found is too low. A shell is the nuclei of one element that lie about as far from the defect's middle and whose principal values match within about 5% of the largest, by symmetry or by chance. Its values are their mean, and its place, neighbours and axis are those of one of them. Only the defect's own atoms, those with the most spin and the most strongly coupled are given, and none that lies nearly as close to the defect's image in the next cell. The values are for one frozen structure, whose spin can be gathered on fewer atoms than ESR finds. A real centre that hops or tunnels between like distortions shows their average, and one on another of the host's sites may differ.", "approximate_point_group": "Cs", "shells": [{"nucleus": "¹H", "count": 1, "role": "the defect's own", "place_Å": "0.54 0.62 0.00", "from_the_nearest_atom_with_the_most_spin_Å": 1.57, "neighbours": "1 Si at 1.57 Å", "spin_on_each_atom": {"HSE06": 0.015, "DD-PBE0": 0.015, "r²SCAN": 0.013, "PBEsol": 0.017}, "spin_in_its_sphere_in_HSE06": {"s": -0.003}, "isotropic_a_MHz": {"HSE06": -11.9, "DD-PBE0": -12.1, "r²SCAN": -8.3, "PBEsol": -9.14}, "axial_b_MHz": {"HSE06": 3.35, "DD-PBE0": 3.36, "r²SCAN": 3.13, "PBEsol": 3.07}, "principal_values_in_HSE06_MHz": [-18.2, -12.4, -5.23]}, {"nucleus": "²⁹Si", "count": 1, "role": "the one with the most spin in HSE06", "place_Å": "0.62 -0.95 0.00", "neighbours": "1 H at 1.57 Å, 3 N at 1.96 to 2.06 Å and 2 Si at 2.38 Å", "spin_on_each_atom": {"HSE06": 0.198, "DD-PBE0": 0.198, "r²SCAN": 0.205, "PBEsol": 0.183}, "spin_in_its_sphere_in_HSE06": {"s": 0.086, "p": 0.034, "d": 0.006}, "isotropic_a_MHz": {"HSE06": -813, "DD-PBE0": -813, "r²SCAN": -803, "PBEsol": -785}, "axial_b_MHz": {"HSE06": -8.28, "DD-PBE0": -8.3, "r²SCAN": -8.39, "PBEsol": -7.36}, "principal_values_in_HSE06_MHz": [-829, -809, -800], "axis_of_b_in_HSE06": "0.92 0.39 0.00"}, {"nucleus": "²⁹Si", "count": 2, "place_Å": "-1.22 -0.25 -1.33", "from_the_nearest_atom_with_the_most_spin_Å": 2.38, "neighbours": "3 N at 1.83 Å and 1 Si at 2.38 Å", "spin_on_each_atom": {"HSE06": 0.194, "DD-PBE0": 0.194, "r²SCAN": 0.189, "PBEsol": 0.182}, "spin_in_its_sphere_in_HSE06": {"s": 0.009, "p": 0.041, "d": 0.026}, "isotropic_a_MHz": {"HSE06": -74.4, "DD-PBE0": -73.7, "r²SCAN": -77.5, "PBEsol": -102}, "axial_b_MHz": {"HSE06": -19.7, "DD-PBE0": -19.7, "r²SCAN": -20.3, "PBEsol": -17.1}, "principal_values_in_HSE06_MHz": [-114, -57.4, -52.1], "axis_of_b_in_HSE06": "-0.26 0.30 0.92"}, {"nucleus": "²⁹Si", "count": 2, "place_Å": "-1.58 2.48 2.90", "from_the_nearest_atom_with_the_most_spin_Å": 5.01, "neighbours": "4 N at 1.71 to 1.75 Å", "spin_on_each_atom": {"HSE06": 0.015, "DD-PBE0": 0.015, "r²SCAN": 0.015, "PBEsol": 0.016}, "spin_in_its_sphere_in_HSE06": {"s": 0.006, "p": 0.007, "d": 0.001}, "isotropic_a_MHz": {"HSE06": -61.0, "DD-PBE0": -60.5, "r²SCAN": -64.7, "PBEsol": -70.5}, "axial_b_MHz": {"HSE06": -2.56, "DD-PBE0": -2.57, "r²SCAN": -2.63, "PBEsol": -2.44}, "principal_values_in_HSE06_MHz": [-66.1, -58.5, -58.3], "axis_of_b_in_HSE06": "0.04 0.41 0.91"}, {"nucleus": "²⁹Si", "count": 1, "place_Å": "2.15 -4.00 0.00", "from_the_nearest_atom_with_the_most_spin_Å": 3.41, "neighbours": "4 N at 1.69 to 1.77 Å", "spin_on_each_atom": {"HSE06": 0.014, "DD-PBE0": 0.014, "r²SCAN": 0.015, "PBEsol": 0.015}, "spin_in_its_sphere_in_HSE06": {"s": 0.005, "p": 0.005, "d": 0.002}, "isotropic_a_MHz": {"HSE06": -44.3, "DD-PBE0": -44.1, "r²SCAN": -48.2, "PBEsol": -50.4}, "axial_b_MHz": {"HSE06": -2.2, "DD-PBE0": -2.2, "r²SCAN": -2.33, "PBEsol": -2.15}, "principal_values_in_HSE06_MHz": [-48.7, -42.1, -42.1], "axis_of_b_in_HSE06": "1.00 -0.06 0.00"}, {"nucleus": "¹⁴N", "count": 1, "place_Å": "0.79 -2.99 0.00", "from_the_nearest_atom_with_the_most_spin_Å": 2.06, "neighbours": "3 Si at 1.68 to 2.06 Å", "spin_on_each_atom": {"HSE06": 0.054, "DD-PBE0": 0.054, "r²SCAN": 0.054, "PBEsol": 0.053}, "spin_in_its_sphere_in_HSE06": {"s": 0.012, "p": 0.026}, "isotropic_a_MHz": {"HSE06": 38.7, "DD-PBE0": 38.7, "r²SCAN": 40.8, "PBEsol": 37.1}, "core's_part_of_a_in_HSE06_MHz": -1.14, "axial_b_MHz": {"HSE06": 1.83, "DD-PBE0": 1.84, "r²SCAN": 1.8, "PBEsol": 1.78}, "principal_values_in_HSE06_MHz": [42.4, 36.9, 36.8], "axis_of_b_in_HSE06": "-0.23 0.97 0.00", "quadrupole_coupling_eQVzz/h_MHz": {"HSE06": -2.19, "DD-PBE0": -2.19, "r²SCAN": -2.18, "PBEsol": -2.05}, "η_in_HSE06": 0.36}, {"nucleus": "¹⁴N", "count": 2, "place_Å": "-1.56 1.55 1.48", "from_the_nearest_atom_with_the_most_spin_Å": 3.63, "neighbours": "3 Si at 1.71 to 1.83 Å", "spin_on_each_atom": {"HSE06": 0.045, "DD-PBE0": 0.045, "r²SCAN": 0.045, "PBEsol": 0.044}, "spin_in_its_sphere_in_HSE06": {"s": 0.011, "p": 0.016}, "isotropic_a_MHz": {"HSE06": 34.0, "DD-PBE0": 34.0, "r²SCAN": 35.1, "PBEsol": 33.5}, "core's_part_of_a_in_HSE06_MHz": -0.5, "axial_b_MHz": {"HSE06": 1.31, "DD-PBE0": 1.32, "r²SCAN": 1.33, "PBEsol": 1.25}, "principal_values_in_HSE06_MHz": [36.6, 32.8, 32.6], "axis_of_b_in_HSE06": "-0.25 0.81 0.53", "quadrupole_coupling_eQVzz/h_MHz": {"HSE06": -2.29, "DD-PBE0": -2.29, "r²SCAN": -2.25, "PBEsol": -2.14}, "η_in_HSE06": 0.13}, {"nucleus": "¹⁴N", "count": 2, "place_Å": "1.90 -0.86 -1.48", "from_the_nearest_atom_with_the_most_spin_Å": 1.96, "neighbours": "3 Si at 1.68 to 1.96 Å", "spin_on_each_atom": {"HSE06": 0.023, "DD-PBE0": 0.023, "r²SCAN": 0.023, "PBEsol": 0.023}, "spin_in_its_sphere_in_HSE06": {"s": 0.004, "p": 0.011}, "isotropic_a_MHz": {"HSE06": 11.0, "DD-PBE0": 10.9, "r²SCAN": 11.8, "PBEsol": 10.8}, "core's_part_of_a_in_HSE06_MHz": -0.68, "axial_b_MHz": {"HSE06": 0.97, "DD-PBE0": 0.97, "r²SCAN": 0.99, "PBEsol": 0.93}, "principal_values_in_HSE06_MHz": [12.9, 10.0, 9.97], "axis_of_b_in_HSE06": "0.88 -0.08 -0.46", "quadrupole_coupling_eQVzz/h_MHz": {"HSE06": -2.0, "DD-PBE0": -2.0, "r²SCAN": -1.96, "PBEsol": -1.84}, "η_in_HSE06": 0.09}], "agreement_between_methods": {"about": "Each is against HSE06. The overlap is 1 − Σ|s − s′|/Σ(|s| + |s′|) over all atoms, and is 1 where their spins are the same. The counts and the mean are over the shells above that have a principal value of 5 MHz or more in HSE06, and the mean is of the changes' sizes, in the principal value whose axis lies nearest to that of HSE06's largest. DD-PBE0 has nearly HSE06's share of exact exchange in this host, so their agreement is little test.", "DD-PBE0": {"overlap_of_the_atoms'_spins": 1.0, "shells_with_the_same_sign_of_a": "8 of 8", "same_strongest_shell": true, "mean_change_in_the_largest_principal_value_percent": 0}, "r²SCAN": {"overlap_of_the_atoms'_spins": 0.98, "shells_with_the_same_sign_of_a": "8 of 8", "same_strongest_shell": true, "mean_change_in_the_largest_principal_value_percent": 7}, "PBEsol": {"overlap_of_the_atoms'_spins": 0.96, "shells_with_the_same_sign_of_a": "8 of 8", "same_strongest_shell": true, "mean_change_in_the_largest_principal_value_percent": 9}}, "host_crystal": {"space_group": "P6_3/m", "primitive_cell_Å": ["0.0000 0.0000 -2.9061", "3.8027 -6.5865 0.0000", "-7.6055 0.0000 0.0000"], "supercell_matrix": [[0, 2, 1], [0, 1, -1], [-4, -1, 0]], "nearest_image_Å": 13.2}, "run_times": ["a rough start in PBEsol or PBEsol+U, an HSE06 relaxation, and the couplings in HSE06 and then in the three other methods, in VASP (168 atoms): 2,584 s on 16 vCPUs (AMD EPYC)."]}